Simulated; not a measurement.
{"formula": "Mg3MoO6", "space_group": "R3", "property": "Raman spectrum", "method": {"name": "harmonic modes at Γ, from force constants, Born charges and Raman tensors by perturbation theory in r²SCAN, with Placzek's formula for a powder's areas at 532 nm and 300 K, off resonance", "program": "The DFT code, with our own scripts for the modes, their symmetries and their areas", "known_error": "In our tests on 40 insulators, half of 110 measured Raman lines were met within 1.4%, and nine in ten within 7%; the line of largest area was the one that is measured strongest in 8 of 10 crystals (whose spectra we took from memory), and no efficiency was set against a measured one."}, "notes": ["Strongest means of largest area. Widths aren't calculated, and a narrow line may stand taller.", "Only a few kinds of bond are examined in naming a mode's motion, so it may also stretch others.", "The remaining notes are on the crystal's structure and ground state.", "The gap in r²SCAN is typically 20 to 30% too narrow, by our tests."], "caution": "Some of these results are doubtful; see the notes after them.", "values": {"lines_allowed_by_symmetry": 18, "strongest_line_cm-1": 791, "strongest_line_percent_of_area": 28, "strongest_line_efficiency_1e-9_per_cm_per_sr": 300, "total_efficiency_1e-9_per_cm_per_sr": 1100, "lines": [{"frequency_cm-1": 203, "symmetry": "A", "area_percent_of_strongest": 18, "kinetic_energy_and_motion": "Mg 69%, Mo 26%"}, {"frequency_cm-1": 229, "symmetry": "E", "area_percent_of_strongest": 35, "kinetic_energy_and_motion": "O 61%, Mg 26%"}, {"frequency_cm-1": 243, "symmetry": "A", "area_percent_of_strongest": 24, "kinetic_energy_and_motion": "Mg 53%, O 46%; stretches Mg–O"}, {"frequency_cm-1": 257, "symmetry": "E", "area_percent_of_strongest": 42, "kinetic_energy_and_motion": "O 50%, Mg 32%, Mo 19%"}, {"frequency_cm-1": 294, "symmetry": "E", "area_percent_of_strongest": 13, "kinetic_energy_and_motion": "O 76%, Mg 15%"}, {"frequency_cm-1": 319, "symmetry": "A", "area_percent_of_strongest": 4, "kinetic_energy_and_motion": "Mg 73%, O 26%"}, {"frequency_cm-1": 330, "symmetry": "E", "area_percent_of_strongest": 5, "kinetic_energy_and_motion": "Mg 82%, O 16%"}, {"frequency_cm-1": 370, "symmetry": "A", "area_percent_of_strongest": 5, "kinetic_energy_and_motion": "O 88%; stretches Mg–O"}, {"frequency_cm-1": 377, "symmetry": "E", "area_percent_of_strongest": 9, "kinetic_energy_and_motion": "Mg 57%, O 37%"}, {"frequency_cm-1": 397, "symmetry": "A", "area_percent_of_strongest": 23, "kinetic_energy_and_motion": "O 38%, Mg 38%, Mo 24%"}, {"frequency_cm-1": 418, "symmetry": "A", "area_percent_of_strongest": 16, "kinetic_energy_and_motion": "O 82%, Mg 16%; stretches Mg–O"}, {"frequency_cm-1": 421, "symmetry": "E", "area_percent_of_strongest": 20, "kinetic_energy_and_motion": "O 55%, Mg 41%; stretches Mg–O"}, {"frequency_cm-1": 492, "symmetry": "E", "area_percent_of_strongest": 10, "kinetic_energy_and_motion": "O 90%"}, {"frequency_cm-1": 551, "symmetry": "A", "area_percent_of_strongest": 5, "kinetic_energy_and_motion": "O 88%"}, {"frequency_cm-1": 585, "symmetry": "E", "area_percent_of_strongest": 8, "kinetic_energy_and_motion": "O 90%; stretches Mg–O"}, {"frequency_cm-1": 608, "symmetry": "A", "area_percent_of_strongest": 2, "kinetic_energy_and_motion": "O 91%; stretches Mo–O and Mg–O"}, {"frequency_cm-1": 647, "symmetry": "E", "area_percent_of_strongest": 22, "kinetic_energy_and_motion": "O 88%; stretches Mo–O and Mg–O"}, {"frequency_cm-1": 791, "symmetry": "A", "area_percent_of_strongest": 100, "kinetic_energy_and_motion": "O 99%; stretches Mo–O"}], "optical_modes_by_where_symmetry_allows_them": {"Raman and infrared": "9A + 9E"}, "mean_electronic_permittivity": 4.25}, "structure": {"cell": {"a": 5.125, "c": 13.8}, "sites": [["Mg", "3a", 0, 0, 0], ["Mg", "3a", 0, 0, 0.2163], ["Mg", "3a", 0, 0, 0.505], ["Mo", "3a", 0, 0, 0.7085], ["O", "9b", 0.034, 0.3337, 0.7737], ["O", "9b", 0.0453, 0.6736, 0.2799]], "relaxed_in": "r²SCAN", "starting_structure": "a calculated one from the Alexandria database"}, "ground_state": {"method": "r²SCAN", "program": "dft", "energy_above_hull_meV_per_atom": 44, "magnetic_order": "none"}, "notes_on_the_results": {"notes": ["In the vibration at 791 cm⁻¹, with the largest move of an atom taken as 0.1 Å, the first-order changes of length include +0.06 to +0.10 Å for Mo–O (1.86 to 1.99 Å long, and changing most at 1.86) and −0.07 to 0.00 Å for Mg–O (1.99 to 2.22 Å long, and changing most at 2.22).", "For the three strongest lines, the sites with at least 15% of the kinetic energy are: O1 (69%) and O2 (31%) in the A line at 791 cm⁻¹; O1 (31%), O2 (19%), Mo (19%) and Mg3 (17%) in the E line at 257 cm⁻¹; O1 (51%) and Mg3 (20%) in the E line at 229 cm⁻¹. An element's sites are numbered in the structure's order.", "With a least direct gap of only 2.98 eV in r²SCAN, the Raman strengths are rough, and in our test a gap of 1.2 eV gave ZnO the wrong strongest line. They grow fast as a gap narrows, so any error in the gap shows in them, and a laser of 2.33 eV that is near the real gap, or above it, gives other strengths, by resonance.", "Polar modes are given at their transverse frequencies, with only the Raman area that is scattered within about 15 cm⁻¹ of those. Their longitudinal and oblique waves scatter at other frequencies, up to 811 cm⁻¹, and are left out of the lines, the total and the shares.", "A separate calculation of its harmonic spectrum, by frozen waves, found no imaginary mode at its own wavevectors."]}, "run_times": {"this_property": ["r²SCAN DFPT Γ-point phonons, permittivity and Born charges with their ground state (10 atoms, 162 k-points, further k-points of its own for the field's response): 64 s on 4 vCPUs (Intel Xeon Platinum 8259CL).", "r²SCAN DFPT Raman tensors and χ⁽²⁾ with their ground state (10 atoms, 5×5×5 k-mesh, further k-points of its own for the field's response): 27 s on 16 vCPUs (AMD EPYC).", "Together these used 11 vCPU-minutes."]}}